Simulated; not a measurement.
{"fragment": "RuCp2", "formula": "RuC10H10", "covered_by": "O*, 15 in the cell, or 8.9 a nm²", "abbreviations": {"Cp": "cyclopentadienyl, C5H5"}, "face": "Ru(10-15)", "about": "Part of a network of reactions for the thermal atomic layer deposition of Ru on itself. The slab was cut from the crystal at rev-vdW-DF2's lattice (a = 2.711, c = 4.276 Å), and is 7.2 Å thick, with its lowest 50% of atoms held. It has narrow (0001) terraces, between steps of both close-packed sorts. In rev-vdW-DF2's tests of this slab with Cl, CO and an adatom, a finer k-mesh than the energies' moved an energy of adsorption by up to 0.01 eV (0.6%), a wider cell (where the site was the same) by 0.01 eV (0.6%), and more held layers by 0.13 eV (7.0%), where the percentages are of those energies' mean size.", "method": "Plane-wave PAW DFT in our DFT code. rev-vdW-DF2 made the structures and vibrations, from starts that learned potentials proposed, and r²SCAN+rVV10, optB88-vdW and RPBE are single points on those structures. optB88-vdW is close kin to rev-vdW-DF2, so their agreement shows little. RPBE has no dispersion, so it binds large fragments too weakly, to the slab and to each other. A star marks what is adsorbed. Energies are electronic, with no zero-point energy unless they say so. PET-MAD ran with D3 dispersion. The slab is Ru100, with its lowest 50 atoms held, in a cell of 1.69 nm² by 27.5 Å, with a dipole correction. Its k-mesh is 2×2 shifted for structures and 2×2 shifted for energies, which are extrapolated from a Gaussian smearing of 0.2 eV. Each energy had a search for lower electronic states. rev-vdW-DF2's also tested for a magnet, and the other methods have spin only where it found one. In a bond or a structure the slab's atoms are marked (s) and the layer's (l), and z is from the slab's highest atom under the layer alone. Atoms count as bonded within 1.22 times the sum of their covalent radii plus 0.1 Å, and hollows of different stacking aren't told apart. Wavenumbers are with the slab held still, so by the reduced mass the stretch of a bond to one of its atoms is too low, by up to about half where that atom is much the lighter. The layer is held still too, so the stretch of a heavy atom's bond to one of its light atoms can be several times too low. The layer's copies are spectators, and whatever the equation names is added to them. Every structure has that same count, which stay whole on the slab but are arranged anew, and its energy is taken against the layer alone, as its own search arranged it, which needn't be the lowest way. What is added can squeeze the spectators into the rest of a small cell, which can cost more than on a wide face at this coverage. Only a metal atom that is added, bare or in a complex, may bond to spectators, and not if one of its ligands is their like. Any other bond to one counts as another species, and so as another step. Whether such a layer would form, or last at a process's temperature, isn't tested here.", "the_layer_alone_in_rev-vdW-DF2": {"copies_by_their_bonds": {"O to 3 Ru": 12, "O to 2 Ru": 3}}, "known_errors": ["Against 9 binding energies of H, O and small molecules on Ru, Rh and Ir, derived from measurements, the mean absolute error was 0.33 eV (29% of the mean size) in rev-vdW-DF2, 0.49 (43%) in r²SCAN+rVV10, 0.33 (29%) in optB88-vdW and 0.29 (25%) in RPBE. In rev-vdW-DF2, all of them were too strong. RPBE's error is mostly that of NH₃ and two alkanes, which it binds too weakly or not at all. In rev-vdW-DF2, 7 differences between them of over 0.2 eV (0.61 on average) were 25% off, and 100% had the right sign. So rev-vdW-DF2 missed our pass mark (0.2 eV and 25%, with differences under 50% off and 85% right in sign). Trends between faces are barely tested. No measured case had a halogen, a precursor or a large ligand, or was on Mo or a compound.", "In all 26 whole reactions that were checked against tabulated enthalpies (of metal halides, carbonyls and RuO₄), all four methods put the way from the gaseous precursor to the film too far uphill, by a mean 1.6 to 1.9 eV a molecule (47% to 57% of the mean size). Their spread doesn't show this error, and how it's shared among the steps is unknown.", "That check is of clean faces. Among spectators only two values were checked, water's binding among O on Ru and CO's barrier to burning among O on Rh (with 0.44 of a layer, against the measured 0.5), and the mean absolute error was 0.18 eV (20% of the mean size) in rev-vdW-DF2, 0.33 (37%) in r²SCAN+rVV10, 0.18 (21%) in optB88-vdW and 0.27 (30%) in RPBE. These are too few for a pass.", "A lower arrangement may exist. A fragment that is no step's reactant has seldom had such a start.", "Of 161 random states and tops on covered faces, a search twice as long from another seed found one lower by over 0.1 eV for 29 (18%), by 1.12 eV at most, and only a higher one for 25. It found one for 1 of the 2 that had none.", "In 14 random cases with no spin in the narrower cells, VASP's r²SCAN+rVV10 gave the saddles' heights over their two ends within 0.008 eV of this program's on average (1.0% of their mean size), and 0.04 eV at worst."], "search": "The learned potential PET-MAD relaxed 56 starts, and then 48 changes to the lowest. The starts brought the free molecule down onto the layer or into a hole in it, or took its poses from the clean face, so a lower form may lie behind a barrier. Another learned potential relaxed the lowest again. DFT relaxed 6 of the proposed structures.", "reaction": "RuCp2(g) → RuCp2*", "its_energy_eV": {"covered": {"rev-vdW-DF2": -2.26, "r²SCAN+rVV10": -2.91, "optB88-vdW": -2.18, "RPBE": 1.15, "range": "4.06 eV, 191% of their mean size (0.73 eV without RPBE)", "signs": "differ, but only by RPBE's"}, "clean": {"rev-vdW-DF2": -3.41, "r²SCAN+rVV10": -3.79, "optB88-vdW": -3.29, "RPBE": -0.59}}, "rise_from_the_clean_face_eV": {"rev-vdW-DF2": 1.15, "r²SCAN+rVV10": 0.88, "optB88-vdW": 1.11, "RPBE": 1.74, "range": "0.86 eV, 70% of their mean size (0.27 eV without RPBE)", "signs": "agree"}, "entrance": "PET-MAD pressed the molecule through the layer onto the slab and lifted it off in several ways, and DFT relaxed only the highest point of the lowest one or two, with the height of its centre held and springs that keep its bonds from stretching far, which can raise it. A point whose layer then moved by over 0.8 Å is passed over, so the easiest way in may be lower. It lay 3.7 Å from the slab, and at -0.45 eV against the free molecule in rev-vdW-DF2. So no clear barrier over the gas was seen, but the potential may hide one further in.", "in_rev-vdW-DF2": {"bonded": "Ru to 5 Ru; C to 1 Ru (×6); C to 2 Ru", "bonded_on_the_clean_face": "Ru to 5 Ru; C to 1 Ru (×6)", "bonds_to_the_slab_Å": {"Ru1–Ru(s)": [2.47, 2.48, 2.57, 2.6, 2.62], "C2–Ru(s)": [2.24], "C8–Ru(s)": [2.37], "C10–Ru(s)": [2.33, 2.5], "C12–Ru(s)": [2.3], "C16–Ru(s)": [2.42], "C18–Ru(s)": [2.19], "C20–Ru(s)": [2.42]}, "own_bonds_Å": {"C2–C4": 1.44, "C4–C6": 1.38, "Ru1–C8": 2.49, "C6–C8": 1.45, "C2–C10": 1.46, "C8–C10": 1.46, "Ru1–C14": 2.15, "C12–C14": 1.47, "Ru1–C16": 2.44, "C14–C16": 1.46, "C16–C18": 1.51, "C12–C20": 1.43, "C18–C20": 1.49}, "bader_charge_e": -0.12, "bader_charges_e": {"Ru1": 0.28, "C2": -0.12, "C4": -0.01, "C6": -0.08, "C8": -0.17, "C10": -0.15, "C12": -0.11, "C14": -0.13, "C16": -0.15, "C18": -0.13, "C20": -0.12}, "work_function_eV": {"the_layer_alone": 5.91, "with_it": 5.12}, "wavenumbers_cm-1": "106 112 115 130 139 171 177 182 193 213 233 261 296 307 335 560 568 579 583 731 740 743 755 776 789 794 804 807 819 866 894 896 902 922 958 960 972 975 1022 1027 1046 1049 1085 1183 1216 1229 1253 1262 1294 1299 1341 1364 1421 2924 2938 3029 3056 3063 3066 3086 3099 3103 3136", "to_the_nearest_spectators_Å": ["H13–O(l) 2.05", "H5–O(l) 2.63", "C2–O(l) 2.79"], "structure_Å": "Ru1 0.00 0.00 0.43; C2 -0.88 3.99 1.86; H3 -1.05 5.00 2.25; C4 -1.89 2.97 1.95; H5 -2.97 3.15 1.96; C6 -1.29 1.73 2.11; H7 -1.83 0.80 2.29; C8 0.15 1.90 2.04; H9 0.88 1.27 2.55; C10 0.41 3.33 1.91; H11 1.32 3.79 2.30; C12 -0.26 -2.91 1.45; H13 -1.13 -3.42 1.87; C14 0.08 -1.55 1.91; H15 -0.45 -1.15 2.78; C16 1.53 -1.39 1.75; H17 2.10 -0.78 2.45; C18 2.11 -2.71 1.30; H19 2.78 -3.14 2.06; C20 0.93 -3.59 1.06; H21 1.04 -4.67 1.21; Ru(s) -0.82 1.33 -1.64; Ru(s) 0.55 -1.16 -1.68; Ru(s) -2.02 -1.00 -0.82; Ru(s) 1.02 2.35 -0.11; Ru(s) 2.40 -0.16 -0.15; Ru(s) -0.12 4.64 -0.15; Ru(s) -0.64 -3.36 -0.77; Ru(s) 3.68 -2.44 -0.21; O(l) -2.84 -4.39 1.27; O(l) -5.42 3.41 1.05; O(l) 0.11 6.37 0.79"}, "doubts": ["Some of these results are doubtful; see the notes after them."], "notes_on_the_results": {"doubts": ["RuCp2* has a ring that lies on the surface, and holds its Ru by only one carbon, so it's well on the way to splitting.", "In rev-vdW-DF2 1 of 2 starts of RuCp2* on the clean face didn't stay as they were. The lowest of those became Ru(Cp)* + (Cp)*, 1.53 eV below the given state, which may be short-lived."]}, "run_times": ["a search for a fragment's layers with the learned potential PET-MAD (140 atoms): 4,876 s on 16 vCPUs (AMD EPYC).", "anneals by molecular dynamics, and relaxations with a learned potential, and not DFT (115 atoms): 141 s on one shared H100.", "relaxations with a learned potential, and not DFT, 2 runs (115 to 136 atoms): 2 to 4 s each on one shared H100.", "rev-vdW-DF2 relaxation of a slab in our DFT code, 11 runs (115 to 136 atoms): 202 to 1,657 s each on 16 vCPUs (AMD EPYC, Intel Xeon).", "rev-vdW-DF2 single point on a slab in our DFT code, with a search for lower electronic states, 5 runs (115 to 136 atoms): 100 to 1,432 s each on 16 vCPUs (AMD EPYC, Intel Xeon).", "a search for a fragment's poses with the learned potential PET-MAD (121 atoms): 1,152 s on 16 vCPUs (AMD EPYC).", "a search for a fragment's poses among spectators with the learned potential PET-MAD (136 atoms): 2,129 s on 16 vCPUs (Intel Xeon).", "r²SCAN+rVV10 single point on a slab in our DFT code, with a search for lower electronic states, 2 runs (115 to 136 atoms): 375 to 594 s each on 16 vCPUs (AMD EPYC, Intel Xeon).", "optB88-vdW single point on a slab in our DFT code, with a search for lower electronic states, 3 runs (115 to 136 atoms): 149 to 1,551 s each on 16 vCPUs (Intel Xeon).", "RPBE single point on a slab in our DFT code, with a search for lower electronic states, 3 runs (115 to 136 atoms): 135 to 514 s each on 16 vCPUs (AMD EPYC, Intel Xeon).", "rev-vdW-DF2 force constants of an adsorbate by finite differences in our DFT code, 4 runs (136 atoms): 1,297 to 3,214 s each on 16 vCPUs (AMD EPYC, Intel Xeon).", "rev-vdW-DF2 relaxation with a molecule's height held in our DFT code, with the learned potential PET-MAD choosing the steps, 2 runs (136 atoms): 548 to 1,187 s each on 16 vCPUs (AMD EPYC, Intel Xeon).", "a single point in our DFT code, with no result as it passed its time limit: 10,804 s on 16 vCPUs (AMD EPYC).", "r²SCAN+rVV10 single point on a slab in our DFT code, with a search for lower electronic states (136 atoms): 2,765 s on 32 vCPUs (AMD EPYC)."]}